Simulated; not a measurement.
{"formula": "Sr2RhHfO6", "space_group": "C2/m", "property": "magnetocrystalline anisotropy and orbital moments", "method": {"name": "r²SCAN with spin–orbit coupling, by second variation with a local stand-in for r²SCAN's exchange–correlation kernel in the spins' response", "program": "dft", "known_error": "On 20 ferromagnetic metals in our tests, given their measured structures and orders, it had the measured easy direction for 15 and the anisotropy constant within a factor of two for 10, but another order can reverse its sign."}, "notes": ["These values belong to the calculated collinear order, which may well not be the real one, and another order would have others.", "The finest k-mesh has 2,688 points, with 80 empty bands and a smearing of 0.1 eV.", "An element's sites are numbered as they come in the structure.", "The remaining notes are on the crystal's structure and ground state.", "Without a U, r²SCAN can turn an insulating oxide or halide with moments into a metal.", "The magnetic orders were compared without spin–orbit coupling, which is strong on Rh, and can change which is lowest.", "r²SCAN can give a metal moments that are too large, or that the real one lacks, and can choose the wrong order."], "values": {"anisotropy_constant_MJ_per_m3": null}, "structure": {"cell": {"a": 9.782, "b": 5.649, "c": 5.696, "beta": 125.46}, "sites": [["Sr", "4i", 0.2511, 0, 0.7546], ["Rh", "2a", 0, 0, 0], ["Hf", "2d", 0, 0.5, 0.5], ["O", "4i", 0.2453, 0, 0.2998], ["O", "8j", 0.0287, 0.2461, 0.7829]], "relaxed_in": "r²SCAN", "starting_structure": "a calculated one, made by putting other elements into a structure from the Materials Project or the Crystallography Open Database and relaxing it with the learned potential PET-OMat"}, "ground_state": {"method": "r²SCAN", "program": "dft", "energy_above_hull_meV_per_atom": 0, "magnetic_order": "ferromagnetic"}, "notes_on_the_results": {"notes": ["None of the figures below is given as a value, since it is an oxide or a halide that comes out as a metal, which is often false and then spoils the anisotropy.", "Spin–orbit coupling is added to the collinear state by second variation. In r²SCAN the spin moments within atomic spheres are Rh 0.50, O1 0.07, O2 0.06 μB. The net spin moment gives μ₀M = 0.09 T.", "The easiest direction comes out as [0.74 0 1]. Spins along b cost 0.40 meV per magnetic atom more, and along [−0.22 0 1], the hardest, 0.68. The barrier between the first two is K = 0.50 MJ/m³, to within about 0.13 from the k-points and their smearing.", "Orbital moments within atomic spheres, in second variation, with the spins along [0.74 0 1] and then along b, and positive where parallel to the atom's spin: Rh 0.104 and 0.092; O1 0.012 and 0.003; O2 0.002 and 0.007 μB."]}, "run_times": {"this_property": ["r²SCAN single point with force-theorem magnetic anisotropy, 2 runs (10 atoms, 336 k-points, spin-polarised): 42 s and 2.4 min (2,688-point k-mesh for the non-self-consistent bands) on 16 vCPUs (AMD EPYC).", "pymatgen, Ewald sums of magnetic dipoles: 1 s on 4 vCPUs (AMD EPYC).", "Together these used 50 vCPU-minutes."]}}